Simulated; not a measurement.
{"what": "The least recoil energy that knocks In off a surface, as in sputtering and in the ion step of plasma atomic layer etching", "surface": "bare In₀.₅Ga₀.₅As(110)", "kick": "It's given to the In atom, 50° from the outward normal, towards one azimuth that was drawn at random from those with no atom straight ahead.", "series": "Other records change the material, its ending, the modifier, its coverage, the kicked atoms or the angle.", "method": "Born–Oppenheimer molecular dynamics in plane-wave PAW DFT, with r²SCAN in VASP, a cutoff of 400 eV and no dipole correction. It has a shifted 2×2 mesh, Gaussian smearing of 0.08 eV, whose free energy it follows, and the PAW files As, Ga_d and In_d.", "search": "The kicked atoms are given one common velocity, and the rest start still, at 0 K. Velocity Verlet moves them on VASP's forces, with no thermostat and a time step that keeps each move under about 0.1 Å. As bonds stretch, the electrons are solved again from spin-polarised starts, and a lower state is taken. A trial near the threshold then goes back to about where that state became the lower. The energy that it still gains is added to the outward motion of the kicked atoms and their ligands. A trial ends once the leading atom has turned back, or has come clear, with whatever it carries, by 2.5 Å more than the covalent radii's sum and at least 4 Å, or by 0.8 Å less once it's over the whole slab and pulled by under 0.2 eV/Å. One that does neither in 1.6 ps or 700 steps, or that nears the slab's next image, counts as not leaving. One that is clear counts as leaving if it has energy to spare. That is its kinetic energy along the normal, less the binding that remains and the numerical drift of the total energy, of which a hot molecule, or one with atoms that weren't kicked, is charged only its rise's share. The binding comes from the slab and the fragment calculated apart, each neutral and as it stands. Kicks are tried until one that takes it off and one that doesn't lie within 6%. That assumes that a stronger kick never does less, which can fail where the atom runs into others or can take them with it. Where that seemed likely, a weaker kick was tried too.", "limits": "This is one site and one direction, and counts only the first flight. What leaves is taken to be neutral, and the electrons stay in their lowest state that was found. Their total spin is free to change, which a real flight may be too quick for, and would then cost more. There are no vibrations, which would spread the threshold, and no spin–orbit coupling, which would lower it for a heavy open-shell atom. It isn't the ion energy at which sputtering begins, since an ion passes on only part of its energy, and that has to be turned outwards.", "check_against_measurements": "Three thresholds in r²SCAN were checked against electron-beam damage. A threshold's largest part is the energy to free an atom, which was checked by 24 elements' cohesive energies, without zero-point or spin–orbit terms. In r²SCAN those are a mean of 0.36 eV (6%) off, and the differences between elements 0.51 eV (25%), of which 94% have the right sign. The three thresholds meet the marks that were set beforehand, and those differences miss theirs, of 20%. Neither check has a surface of this sort, so it's unchecked.", "slab": "Ga₁₅In₁₅As₃₀, over 146 Å². The slab was cut from the bulk crystal, with 5 atomic layers and a bare, relaxed back. The lowest 2 are held. The alloy is modelled as ordered, with alternate cube planes of In and Ga, so that the two alternate along the face's chains. Its lattice is r²SCAN+rVV10's, from our DFT code. Its free atoms were relaxed in r²SCAN in VASP, to a largest force of 0.04 eV/Å.", "threshold_in_r²SCAN": {"eV": 9.45, "between_eV": [9.143, 9.646], "found": "where the spare energy vanishes, by interpolation", "the_In_leaves_just_above_it_as": "In", "ratio_to_the_frozen_removal_energy": 1.78, "note": "After a kick of 9.143 eV, In comes clear, but too slowly along the normal to get away. It then still has 3.6 eV of sideways motion, and wasn't followed further, so it might bounce off, and a kick under this threshold remove it in the end."}, "the_kicked_atoms": {"about": "In r²SCAN, before the kick. Bonds are judged by distance, up to 1.25 times the covalent radii's sum, but none is counted between a compound's cations, and only one for an H on a non-metal. Bader's charges scatter by about 0.1 e between like atoms.", "kicked_mass_Da": 114.8, "depth_of_the_In_under_the_highest_atom_Å": 0.71, "bonds_to_the_rest_Å": {"In–As": [2.6, 2.6, 2.61]}, "in_the_way": "Going straight, a kicked In would pass 2.88 Å from As 58. They're 5.29 Å apart at rest, and their covalent radii sum to 2.61.", "Bader_charges_e": {"the_kicked_In": 0.72, "mean_of_the_atoms_that_hold_it": {"As": -0.68}}, "the_slab's_gap_on_these_k_points_eV": 1.65}, "frozen_removal_energy": {"about": "The energy to take the kicked atoms far away with every atom frozen, theirs and the slab's, as single points on the r²SCAN structure. The slab and the free atoms are each neutral, and each the lowest that a few starting spins led to. The other methods start from r²SCAN's electronic states, and only rVV10 has long-range dispersion. Nothing relaxes, so it's more than a desorption energy.", "eV": {"r²SCAN": 5.33, "r²SCAN+rVV10": 5.56, "PBEsol": 5.65, "RPBE": 4.43, "HSE06": 5.3}, "the_methods": "agree that it costs energy", "spread_eV": 1.22, "spread_%_of_r²SCAN's": 22.9, "moments_in_r²SCAN_μB": {"free In": 1, "the slab that is left": 1.0}}, "trials_in_r²SCAN": [{"kick_eV": 9.143, "outcome": "In comes clear, but would fall back", "after_fs": 298, "steps_calculated": 109, "highest_rise_Å": 5.12, "kinetic_energy_along_the_normal_eV": 0.53, "binding_that_remains_eV": 0.42, "spare_eV": -0.06, "gained_by_changes_of_spin_state_eV": 0.03, "drift_of_the_total_energy_%_of_the_kick": 1.9}, {"kick_eV": 9.646, "outcome": "In leaves", "after_fs": 276, "steps_calculated": 106, "highest_rise_Å": 5.09, "kinetic_energy_along_the_normal_eV": 0.73, "binding_that_remains_eV": 0.51, "spare_eV": 0.04, "gained_by_changes_of_spin_state_eV": 0.03, "drift_of_the_total_energy_%_of_the_kick": 1.9}, {"kick_eV": 11.23, "outcome": "In leaves", "after_fs": 250, "steps_calculated": 108, "highest_rise_Å": 5.29, "kinetic_energy_along_the_normal_eV": 1.3, "binding_that_remains_eV": 0.53, "spare_eV": 0.55, "gained_by_changes_of_spin_state_eV": 0.01, "drift_of_the_total_energy_%_of_the_kick": 2.0}, {"kick_eV": 12.06, "outcome": "In leaves", "after_fs": 232, "steps_calculated": 106, "highest_rise_Å": 5.26, "kinetic_energy_along_the_normal_eV": 1.63, "binding_that_remains_eV": 0.61, "spare_eV": 0.75, "gained_by_changes_of_spin_state_eV": 0.01, "drift_of_the_total_energy_%_of_the_kick": 2.2}], "the_slowest_flight_that_left": {"about": "In r²SCAN, after the kick of 9.646 eV. The rise, the kinetic energy and the pull are along the normal, for the centre of mass of the kicked atoms with any ligands that hung on them, less any that have broken away. Their moment is that within the PAW spheres, which hold only part of it.", "columns": ["fs", "rise_Å", "kinetic_energy_eV", "the_cell's_potential_energy_eV", "pull_back_eV_per_Å", "moment_μB"], "rows": [[21.21, 0.54, 3.62, 1.03, 1.3, 0.0], [40.77, 1.0, 3.13, 1.93, 0.94, 0.17], [63.86, 1.51, 2.71, 2.39, 0.63, 0.05], [87.7, 2.01, 2.44, 2.62, 0.48, 0.01], [114.83, 2.55, 2.28, 2.79, 0.09, 0.0], [139.7, 3.04, 2.27, 2.89, 0.12, 0.0], [164.8, 3.52, 2.06, 3.15, 0.74, 0.0], [193.19, 4.01, 1.56, 3.7, 1.12, 0.0], [228.95, 4.53, 1.02, 4.3, 0.89, 0.02], [269.92, 5.02, 0.75, 4.48, 0.29, 0.14]], "hardest_pull_eV_per_Å": 1.49, "at_a_rise_of_Å": 0.71, "as_In_comes_clear": {"angle_from_the_normal_deg": 67, "kinetic_energy_of_its_sideways_motion_eV": 3.91, "kinetic_energy_of_the_slab_eV": 0.71, "largest_move_of_an_atom_of_the_slab_Å": 0.99}}, "least_energy_of_a_particle_that_could_give_the_kick": {"about": "By the kinematics of one elastic head-on collision, from the r²SCAN threshold. They hold only for one direct hit from behind the atom, as by an electron that has crossed a thin foil, and aren't thresholds for a plasma's ions.", "an_ion_eV": {"He": 72.6, "Ne": 18.6, "Ar": 12.3, "Kr": 9.69, "Xe": 9.49}, "an_electron_keV": 365.0}, "tests_of_the_method": {"The frozen removal energy in r²SCAN on a Γ-centred 3×3 mesh": {"eV": 5.32, "difference_eV": -0.01, "difference_%": -0.1}}, "structure": {"about": "In Å, with atoms counted from 0.", "cell": [[10.16, 0.0, 0.0], [-0.061, 14.347, 0.0], [0.0, 0.0, 23.0]], "symbols": ["As", "As", "As", "In", "In", "In", "Ga", "Ga", "Ga", "As", "As", "As", "As", "As", "As", "In", "In", "In", "Ga", "Ga", "Ga", "As", "As", "As", "As", "As", "As", "In", "In", "In", "Ga", "Ga", "Ga", "As", "As", "As", "As", "As", "As", "In", "In", "In", "Ga", "Ga", "Ga", "As", "As", "As", "As", "As", "As", "In", "In", "In", "Ga", "Ga", "Ga", "As", "As", "As"], "positions": [[9.29, 2.441, 2.0], [2.495, 7.223, 2.001], [5.863, 12.005, 2.002], [0.324, 0.246, 2.726], [3.692, 5.027, 2.726], [7.057, 9.808, 2.729], [7.025, 2.679, 2.833], [0.23, 7.46, 2.834], [3.598, 12.243, 2.835], [6.235, 4.884, 2.186], [9.6, 9.665, 2.185], [2.868, 0.101, 2.187], [9.26, 5.927, 4.338], [2.467, 10.711, 4.339], [5.894, 1.146, 4.337], [0.028, 3.471, 4.278], [3.393, 8.253, 4.278], [6.761, 13.036, 4.279], [6.785, 5.884, 4.382], [-0.008, 10.668, 4.379], [3.418, 1.102, 4.382], [6.013, 8.226, 4.495], [9.381, 13.01, 4.493], [2.648, 3.445, 4.492], [9.305, 9.553, 6.452], [2.503, 14.337, 6.452], [5.932, 4.77, 6.451], [0.051, 7.089, 6.49], [3.41, 11.871, 6.498], [6.849, 2.306, 6.493], [6.819, 9.469, 6.491], [0.017, 14.256, 6.494], [3.444, 4.689, 6.494], [6.042, 11.833, 6.543], [9.476, 2.279, 6.552], [2.679, 7.056, 6.544], [9.275, 13.09, 8.499], [2.54, 3.534, 8.503], [5.911, 8.31, 8.497], [0.023, 10.635, 8.724], [3.441, 1.072, 8.718], [6.807, 5.849, 8.721], [6.809, 13.014, 8.605], [0.075, 3.463, 8.622], [3.443, 8.238, 8.606], [6.069, 1.013, 8.644], [9.434, 5.804, 8.645], [2.649, 10.587, 8.657], [9.468, 2.603, 10.817], [2.673, 7.394, 10.807], [6.052, 12.172, 10.811], [0.3, 0.252, 10.285], [3.669, 5.047, 10.286], [7.033, 9.819, 10.286], [7.123, 2.589, 10.164], [0.329, 7.381, 10.158], [3.701, 12.165, 10.181], [6.142, 4.646, 10.998], [9.509, 9.432, 11.0], [2.715, 14.224, 11.0]], "held_atoms": [0, 1, 2, 3, 4, 5, 6, 7, 8, 9, 10, 11, 12, 13, 14, 15, 16, 17, 18, 19, 20, 21, 22, 23], "kicked_atoms": [51], "direction_of_the_kick": [-0.029, -0.765, 0.643], "moves_of_over_0.2_Å_by_the_end_of_the_trial_at_9.646_eV": {"As 33": [0.12, 0.15, 0.14], "As 36": [0.23, 0.63, 0.43], "In 39": [0.0, 0.37, 0.02], "In 40": [-0.08, -0.2, 0.03], "Ga 42": [0.26, 0.14, 0.2], "Ga 43": [-0.03, -0.22, -0.09], "As 48": [-0.1, -0.84, -0.51], "In 51": [-0.8, -7.34, 5.09], "Ga 56": [0.21, -0.02, -0.04], "As 59": [-0.37, -0.41, -0.2]}}, "run_times": ["r²SCAN relaxation in VASP (60 atoms): 1,034 s on 32 vCPUs (AMD EPYC).", "single point in VASP (r²SCAN), 8 runs (59 to 60 atoms): 151 to 2,399 s each on 32 vCPUs (AMD EPYC, Intel Xeon).", "single points of a free atom or molecule in VASP, in several spin states (r²SCAN) (1 atoms): 41 s on 16 vCPUs (Intel Xeon).", "a leg of a r²SCAN trajectory in VASP, 22 runs (60 atoms): 1,214 to 5,597 s each on 32 vCPUs (AMD EPYC, Intel Xeon).", "single points in VASP (r²SCAN, r²SCAN+rVV10, PBEsol, RPBE), 2 runs (59 to 60 atoms): 332 to 1,073 s each on 32 vCPUs (AMD EPYC).", "single points of a free atom or molecule in VASP, in several spin states (r²SCAN, r²SCAN+rVV10, PBEsol, RPBE) (1 atoms): 55 s on 16 vCPUs (AMD EPYC).", "r²SCAN single point in VASP, with Bader's charges by critic2 (60 atoms): 187 s on 32 vCPUs (AMD EPYC).", "single points in VASP (r²SCAN, HSE06), 2 runs (59 to 60 atoms): 4,083 to 10,830 s each on 32 vCPUs (AMD EPYC, Intel Xeon).", "single points of a free atom or molecule in VASP, in several spin states (r²SCAN, HSE06) (1 atoms): 49 s on 16 vCPUs (Intel Xeon)."]}